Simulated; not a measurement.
{"formula": "MgZrRhCu", "space_group": "F-43m", "property": "relaxed structure and formation energy", "method": {"name": "r²SCAN", "program": "dft", "known_error": "On alloys and other crystals with few anions or none in our tests, it missed measured formation enthalpies by 0.05 eV per atom and volumes by 1.5% on average. Its competing phases and elements may have used any of our builds. Put on one zero, their energies agreed within 0.13 meV per atom in nine of ten, but about one magnetic run in fifty ended in another state."}, "notes": ["A learned potential took the relaxation's first steps, and DFT finished it. No distortion of lower symmetry was looked for, except any that an order of spins or orbitals brings, so the crystal may be unstable against one.", "The hull is built from a list of measured and predicted phases of these elements, in the same method. Most of those were relaxed by a learned potential and then loosely by DFT, which in a few left the potential's cell as it was.", "In our tests the cohesive energies of 22 transition metals missed by 0.4 eV per atom on average, and a compound carries its elements' errors in proportion.", "The states at the Fermi level are averaged over about 0.1 eV.", "The formation energy is relative to hcp Mg, ω-Zr (lower in r²SCAN than its usual form), fcc Rh and fcc Cu.", "Our list of phases has no other structure of this formula, so none was compared."], "values": {"formation_energy_eV_per_atom": -0.442, "energy_above_hull_meV_per_atom": 74, "cohesive_energy_eV_per_atom": 4.63, "band_gap_eV": 0.0, "states_at_fermi_level_per_eV_per_atom": 0.7, "unenhanced_sommerfeld_coefficient_mJ_per_K2_per_mol_of_atoms": 1.65, "density_g_per_cm3": 7.2, "volume_Å3_per_atom": 16.26, "magnetic_order": "none", "dimensions_of_bonding": 3, "is_polar": false, "nearest_neighbours_Å": {"Mg–Rh": 2.76, "Zr–Cu": 2.76}, "neighbours": {"Mg": "4 Rh at 2.76 Å, 4 Cu at 2.76 Å and 6 Zr at 3.19 Å", "Zr": "4 Cu at 2.76 Å, 4 Rh at 2.76 Å and 6 Mg at 3.19 Å", "Rh": "4 Mg at 2.76 Å, 4 Zr at 2.76 Å and 6 Cu at 3.19 Å", "Cu": "4 Zr at 2.76 Å, 4 Mg at 2.76 Å and 6 Rh at 3.19 Å"}, "lowest_mixture_of_other_formulas": [{"formula": "MgZrCu2", "space_group": "Fm-3m", "share_of_atoms": 0.5, "formation_energy_eV_per_atom": -0.182, "structure_is_by_analogy": true}, {"formula": "MgZrRh2", "space_group": "Fm-3m", "share_of_atoms": 0.5, "formation_energy_eV_per_atom": -0.85, "structure_is_from": "the Materials Project"}], "energy_above_that_mixture_meV_per_atom": 74}, "structure": {"cell": {"a": 6.384}, "sites": [["Mg", "4a", 0, 0, 0], ["Zr", "4b", 0.5, 0.5, 0.5], ["Rh", "4c", 0.25, 0.25, 0.25], ["Cu", "4d", 0.75, 0.75, 0.75]], "relaxed_in": "r²SCAN", "before_relaxation": {"source": "a calculated one from the Alexandria database", "space_group": "F-43m", "cell": {"a": 6.437}, "sites": [["Mg", "4a", 0, 0, 0], ["Zr", "4b", 0.5, 0.5, 0.5], ["Rh", "4c", 0.25, 0.25, 0.25], ["Cu", "4d", 0.75, 0.75, 0.75]]}}, "notes_on_the_results": {"notes": ["No lower state came from starting with parallel or opposed spins."]}, "run_times": {"relaxation_and_ground_state": ["The learned potential PET-MAD, first guess at the structure, which DFT may not use (4 atoms): 19 s on 4 vCPUs (AMD EPYC).", "r²SCAN single point, 7 runs: from 4 s (4 atoms, 8×8×8 k-mesh, light settings) to 17 s (8 atoms, 256 k-points, spin-polarised, light settings) on 4 vCPUs (AMD EPYC), summing to 58 s.", "r²SCAN relaxation, 2 runs (4 atoms, 4 steps): 8 s (8×8×8 k-mesh) and 15 s (15×15×15 k-mesh) on 4 vCPUs (AMD EPYC).", "r²SCAN single point with band energies (4 atoms, 9×9×9 k-mesh, bands at 132 k-points): 10 s on 4 vCPUs (AMD EPYC).", "Together these used 7.3 vCPU-minutes."]}}